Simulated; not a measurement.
{"formula": "BaAgTeF", "space_group": "P4/nmm", "property": "point defect", "of": {"defect": "Ag vacancy"}, "method": {"name": "DD-RSH-CAM supercell at one k-point, with the atoms held where r²SCAN+rVV10 left them after a search in PBEsol, and corrected for its size", "program": "VASP 6.6.1, with our DFT code for the band gap and the permittivities, and pydefect 0.10.1 for the correction"}, "notes": ["Charges from +1 to −1 were calculated, in a supercell of 48 atoms whose images lie 10.1 Å apart. There, at one mean-value k-point, away from Γ, VASP relaxed seven defect structures with PBEsol, and then, with r²SCAN+rVV10, the best at each charge that the defect held. A relaxation stops, often at its first step in the second functional, once it is predicted to gain under 4 meV more in the first or 8 meV in the second, and that gain is counted. One that runs out of steps may have up to 50 meV left. The size correction (after Kumagai and Oba) uses a static permittivity of 12.3 to 13.2 by axis.", "The remaining notes are on the crystal's structure and ground state.", "r²SCAN+rVV10 puts Cu's and Ag's filled d levels too high, so such a compound's gap is typically 0.6 to 1.1 eV too narrow, and can close.", "With spin–orbit coupling a gap in r²SCAN+rVV10 is usually too narrow, so it needn't be nearer the real one than the gap without."], "caution": "Some of these results are doubtful; see the notes after them.", "values": {"stable_charges": null, "transition_levels": null}, "structure": {"origin_choice": 2, "cell": {"a": 4.529, "c": 9.544}, "sites": [["Ag", "2a", 0.75, 0.25, 0], ["Ba", "2c", 0.25, 0.25, 0.3538], ["Te", "2c", 0.25, 0.25, 0.8129], ["F", "2b", 0.75, 0.25, 0.5]], "relaxed_in": "r²SCAN+rVV10", "starting_structure": "a calculated one from the Materials Project"}, "ground_state": {"method": "r²SCAN+rVV10", "program": "our DFT code", "energy_above_hull_meV_per_atom": 0, "magnetic_order": "none"}, "notes_on_the_results": {"notes": ["VASP then ran DD-RSH-CAM on two of the defect's structures and on the perfect cell, with the atoms held. Those are the states that were stable in r²SCAN or might become so, and the hybrid hasn't tested any other charge. The valence-band top is the perfect cell's highest level, moved by r²SCAN's step from its k-point to the true top, and the gap of 3.1 eV is DD-RSH-CAM's by our DFT code. These values leave out spin–orbit coupling, which narrows the ground state's gap by 0.20 eV. DD-RSH-CAM's share of exact exchange falls from 100% at short range to 18% at long range, which is the inverse of the crystal's electronic permittivity, and is half way between at 0.4 Å.", "Its levels in DD-RSH-CAM aren't settled, since at a charge of 0 a carrier has a wide orbital, which in so small a cell gains up to 0.3 eV too much by exchange with itself.", "Counting from the valence-band top, the study from r²SCAN+rVV10's energies, in HSE06's gap of 2.5 eV, has (0/−1) shallow, about 0.071 eV from the valence-band top by a hydrogen-like model.", "These further numbers aren't settled. By DD-RSH-CAM's own states, at 0 and −1, (0/−1) lies 0.37 eV above the valence-band top. The energy of so spread a hole depends on the cell. At its one k-point, the perfect crystal's highest filled level lies 0.15 eV below the valence-band top, and the hole gains up to 0.30 eV by exchange with itself."], "on_the_method": {"known_error": "This sort of defect wasn't checked systematically, but donors' levels deeper than 0.1 eV were 0.4 eV from measured ones on average, and anion vacancies' 0.2 eV."}}, "run_times": {"this_property": ["Our DFT code, r²SCAN DFPT permittivity and Born charges with their ground state (8 atoms, 72 k-points, further k-points of its own for the field's response): 64 s on 4 vCPUs (AMD EPYC).", "Our DFT code, RPA@r²SCAN dielectric matrix at one q-point with its ground state (8 atoms, 4 k-points, 817 empty bands, 150 eV screening cutoff): 14 s on 16 vCPUs (AMD EPYC).", "Our DFT code, DD-RSH-CAM single point (8 atoms, 75 k-points): 40 s on 16 vCPUs (AMD EPYC).", "Our DFT code, DD-RSH-CAM's screened stand-in single point with band energies (8 atoms, 75 k-points, bands at 2 k-points): 56 s on 16 vCPUs (AMD EPYC).", "Our DFT code, r²SCAN single point, 2 runs (8 atoms): 11 s (75 k-points) and 11 s (192 k-points) on 4 vCPUs (AMD EPYC).", "Our DFT code, r²SCAN single point with band energies, 2 runs (8 atoms, 75 k-points): 9 s (bands at 3 k-points) and 17 s (bands at 58 k-points) on 4 vCPUs (AMD EPYC).", "Our DFT code, HSE06 single point with band energies (8 atoms, 75 k-points, bands at 2 k-points): 44 s on 16 vCPUs (AMD EPYC).", "Our DFT code, r²SCAN single point with band energies (8 atoms, 147 k-points, bands at 4 k-points): 9 s on 4 vCPUs (AMD EPYC).", "Our DFT code, r²SCAN DFPT Γ-point phonons, permittivity and Born charges with their ground state (8 atoms, 72 k-points, further k-points of its own for the field's response): 36 s on 16 vCPUs (AMD EPYC).", "pydefect, finite-size charge corrections, 8 runs: 2 to 3 s each on 4 vCPUs, summing to 19 s.", "Its runs, timed or not, include those on the perfect crystal, and the semilocal search for the defect's structures."]}}